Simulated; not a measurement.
{"subject": "Diffusion of P along the Σ7 (321)[-111] symmetric tilt boundary of Cu (fcc)", "series": ["Solutes and the host's own atoms diffusing along the Σ7 (321)[-111] symmetric tilt boundary of Cu (fcc), in which the moving element changes", "Diffusion of P along grain boundaries of Cu (fcc), in which the boundary changes", "Diffusion of P along the Σ7 (321)[-111] symmetric tilt boundary of metals, in which the host changes"], "method": "Plane-wave PAW r²SCAN, at a cutoff of 450 eV, with no spin–orbit coupling, zero-point energy, tunnelling or entropy. The periodic cell has 200 sites and one defect, 9.1 Å from its images. Its size is fixed, as are the atoms at its second boundary, 12.2 Å away. The perfect crystal's cell has 108 sites, and meshes that are about as dense. A learned potential proposed the defect's forms and the hops between them, some of several atoms at once, within about 4.5 Å of the boundary. An optimiser of ours then relaxed on r²SCAN's forces the forms that might be lowest, and the forms and saddles of the lowest routes, aiming at 0.03 eV/Å, on 4 k-points and with a Gaussian smearing of 0.25 eV. Those runs had no spin. It passed by those of the host's hops that the potential, corrected by the case's DFT results, put about 0.3 eV or more under their route's top. For some lesser hop it found only a path that stays under the route's top, and no saddle. Hops in which atoms pass from site to site in a ring round the cell were left out. Each relaxed hop was traced from end to end, in steps that move no atom by more than about 1 Å, so a short one may have no points but its ends and its top. No frequencies were calculated. Each energy is a single point on 26 k-points, with a search for lower electronic states, extrapolated from a smearing of 0.15 eV. There the program solves a few k-points and interpolates to the rest, and the search's trials take a coarser mesh. The other methods are such single points on r²SCAN's deciding structures, on 26 k-points, scaled to their own volume of Cu: PBEsol (360 eV, lengths × 0.9964) and RPBE (360 eV, lengths × 1.0269). Lengths, charges and moments are r²SCAN's. A route is a chain of hops that carries P on without end, at least partly along the named direction, and its migration barrier is its highest point over that defect's lowest form. A guest and its vacancy or extra atom travel together, within about half the cell's width, so routes on which they part are left out. Each activation energy counts from the lowest state in its own cell, so where the boundary binds the mover it can have a higher one than the crystal and still carry more. An activation energy adds the cost of forming that defect from the lowest state of P in the same cell, with the host's atoms taken from or given to the perfect crystal.", "known_errors": "In random cases without a gap, a second search, twice as hard and on another potential, changed the easiest direction's value by 0.03 eV on average (2% of the mean value), and by over 0.1 eV in 4 of 32, and the other direction's by 0.02 eV on average (1% of the mean value), and by over 0.1 eV in 3 of 32. In tests, mostly of metals' grain boundaries, a new search in a cell of about twice the area changed the easiest direction's value by 0.15 eV on average (8% of the mean value), and by over 0.1 eV in 7 of 12, and the other direction's by 0.13 eV on average (6% of the mean value), and by over 0.1 eV in 3 of 11. One ordered boundary or interface at 0 K isn't a real one, which is more disordered and has many routes.", "lab_check": "This sort missed its lab check, of activation energies in metals. Differences between guests in one metal were off by 0.41 eV, or 148% of their measured size. Differences between metals' self-diffusion were off by 0.50 eV, or 54% of their measured size. Most guests' measurements are of the triple product, which includes segregation, and were compared with the route's top over the guest in the perfect crystal. The median of three of our higher-energy boundaries stood for a polycrystal. Each was taken in its easiest direction, though a real polycrystal needs the harder ones too.", "clean_boundary": {"method": "r²SCAN", "crystal": "fcc", "sigma": 7, "disorientation_deg": 38.21, "energy_J_m2": 0.951, "excess_volume_A": 0.25, "work_of_separation_J_m2": 2.79, "roomiest_hole_radius_A": 1.97, "roomiest_hole_radius_in_the_bulk_A": 1.79, "repeat_in_coincidence_cells": 1, "found_by": "A search of 1,609 trials on interatomic potentials, ranked by the learned PET-MAD, varied the grains' slide, the boundary's number of atoms and its repeat, at the crystal's composition. r²SCAN relaxed the lowest candidates, and this is the lowest of those that ended soundly, or the simplest that ties with it."}, "in_the_perfect_crystal": [{"defect": "P on a site", "searched": {"PET-MAD": {"starts": 5, "forms": 1}, "r²SCAN": {"forms": 1}}, "forms": [{"form": "A", "P": {"neighbours_A": {"Cu": [2.53, 2.53, 2.53, 2.53, 2.53, 2.53, 2.53, 2.53, 2.53, 2.53, 2.53, 2.53]}, "next_atom_beyond_those_A": 3.6, "Voronoi_volume_A3": 11.4, "from_the_nearest_Cu_site_A": 0.0, "Bader_charge_e": -0.57}, "over_the_lowest_form_eV": {"r²SCAN": 0.0}}], "lowest_form_over_the_lowest_state_of_P_here_eV": {"r²SCAN": 0.0, "PBEsol": 0.0, "RPBE": 0.0}}, {"defect": "P in place of Cu, with one Cu vacancy", "searched": {"PET-MAD": {"starts": 20, "forms": 5, "paths": 9}, "r²SCAN": {"forms": 1, "paths": 2}}, "forms": [{"form": "A", "P": {"neighbours_A": {"Cu": [2.48, 2.48, 2.48, 2.48, 2.5, 2.53, 2.53, 2.53, 2.53, 2.53, 2.54]}, "next_atom_beyond_those_A": 3.59, "Voronoi_volume_A3": 12.0, "from_the_nearest_Cu_site_A": 0.01, "Bader_charge_e": -0.57}, "emptiest_Cu_site_before_it_was_emptied": {"neighbours_A": {"Cu": [2.53, 2.53, 2.53, 2.53, 2.53, 2.53, 2.53, 2.53, 2.53, 2.53, 2.53, 2.53]}, "next_atom_beyond_those_A": 3.58, "Voronoi_volume_A3": 11.4}, "nearest_atom_to_that_site_now_A": 2.47, "P_to_that_A": 2.52, "over_the_lowest_form_eV": {"r²SCAN": 0.0}}], "lowest_form_over_the_lowest_state_of_P_here_eV": {"r²SCAN": 0.89, "PBEsol": 1.01, "RPBE": 0.78}, "main_hops": [{"hop": 1, "between_forms": ["A", "A"], "atoms_that_move_A": [["P", 2.52]], "P_at_the_top": {"neighbours_A": {"Cu": [2.25, 2.25, 2.26, 2.26]}, "next_atom_beyond_those_A": 2.73, "Voronoi_volume_A3": 14.1, "Bader_charge_e": -0.41}, "top_over_its_two_ends_eV": {"r²SCAN": [0.6, 0.6]}, "top_over_the_lowest_form_eV": {"r²SCAN": 0.6}}, {"hop": 2, "between_forms": ["A", "A"], "atoms_that_move_A": [["Cu", 2.42]], "Cu_at_the_top": {"neighbours_A": {"P": [2.25], "Cu": [2.34, 2.36, 2.37, 2.68, 2.68, 2.79, 2.79]}, "next_atom_beyond_those_A": 3.22, "Voronoi_volume_A3": 14.4, "Bader_charge_e": 0.15}, "top_over_its_two_ends_eV": {"r²SCAN": [0.62, 0.62]}, "top_over_the_lowest_form_eV": {"r²SCAN": 0.62}}], "lowest_route_in_any_direction": {"hops_in_a_repeat": 4, "repeat_A": 2.53, "highest_hop": 2, "migration_barrier_eV": {"r²SCAN": 0.62, "PBEsol": 0.63, "RPBE": 0.51}}}, {"defect": "P as an interstitial, or on a site beside an interstitial Cu atom", "searched": {"PET-MAD": {"starts": 59, "forms": 5, "paths": 168}, "r²SCAN": {"forms": 1, "paths": 1, "further_tops_looked_at": 1}}, "forms": [{"form": "A", "P": {"neighbours_A": {"Cu": [2.06, 2.15, 2.15, 2.15, 2.16, 2.39]}, "next_atom_beyond_those_A": 2.72, "Voronoi_volume_A3": 9.7, "from_the_nearest_Cu_site_A": 1.21, "Bader_charge_e": -0.44}, "host_atoms_well_off_their_sites": 1, "over_the_lowest_form_eV": {"r²SCAN": 0.0}}], "lowest_form_over_the_lowest_state_of_P_here_eV": {"r²SCAN": 2.29, "PBEsol": 2.41, "RPBE": 1.87}, "main_hops": [{"hop": 1, "between_forms": ["A", "A"], "atoms_that_move_A": [["P", 1.71], ["Cu", 1.21]], "P_at_the_top": {"neighbours_A": {"Cu": [2.02, 2.02, 2.27, 2.27, 2.28, 2.28]}, "next_atom_beyond_those_A": 2.79, "Voronoi_volume_A3": 9.8, "Bader_charge_e": -0.4}, "top_over_its_two_ends_eV": {"r²SCAN": [0.63, 0.63]}, "top_over_the_lowest_form_eV": {"r²SCAN": 0.63}}], "lowest_route_in_any_direction": {"hops_in_a_repeat": 2, "repeat_A": 2.53, "highest_hop": 1, "migration_barrier_eV": {"r²SCAN": 0.63, "PBEsol": 0.64, "RPBE": 0.55}}}], "at_the_boundary": [{"defect": "P on a site", "searched": {"PET-MAD": {"starts": 35, "forms": 19}, "r²SCAN": {"forms": 1}}, "forms": [{"form": "A", "P": {"height_A": 0.45, "neighbours_A": {"Cu": [2.27, 2.29, 2.3, 2.34, 2.37, 2.38, 2.39, 2.49, 2.77, 2.92]}, "next_atom_beyond_those_A": 3.25, "Voronoi_volume_A3": 10.9, "from_the_nearest_Cu_site_A": 0.08, "Bader_charge_e": -0.57}, "over_the_lowest_form_eV": {"r²SCAN": 0.0}}], "lowest_form_over_the_lowest_state_of_P_here_eV": {"r²SCAN": 0.0, "PBEsol": 0.0, "RPBE": 0.0}}, {"defect": "P in place of Cu, with one Cu vacancy", "searched": {"PET-MAD": {"starts": 292, "forms": 250, "paths": 292}, "r²SCAN": {"forms": 10, "paths": 6, "further_tops_looked_at": 4}}, "forms": [{"form": "A", "P": {"height_A": 0.46, "neighbours_A": {"Cu": [2.26, 2.27, 2.3, 2.33, 2.39, 2.4, 2.4, 2.48, 2.68]}, "next_atom_beyond_those_A": 3.0, "Voronoi_volume_A3": 10.8, "from_the_nearest_Cu_site_A": 0.06, "Bader_charge_e": -0.58}, "emptiest_Cu_site_before_it_was_emptied": {"height_A": 0.41, "neighbours_A": {"Cu": [2.31, 2.35, 2.36, 2.4, 2.44, 2.45, 2.46, 2.48, 2.61, 2.81]}, "next_atom_beyond_those_A": 3.28, "Voronoi_volume_A3": 11.3}, "nearest_atom_to_that_site_now_A": 1.96, "P_to_that_A": 5.65, "over_the_lowest_form_eV": {"r²SCAN": 0.0}}, {"form": "B", "P": {"height_A": 0.75, "neighbours_A": {"Cu": [2.27, 2.3, 2.31, 2.38, 2.39, 2.4, 2.44, 2.46]}, "next_atom_beyond_those_A": 2.78, "Voronoi_volume_A3": 11.2, "from_the_nearest_Cu_site_A": 0.13, "Bader_charge_e": -0.59}, "emptiest_Cu_site_before_it_was_emptied": {"height_A": 0.41, "neighbours_A": {"Cu": [2.31, 2.35, 2.36, 2.4, 2.44, 2.45, 2.46, 2.48, 2.61, 2.81]}, "next_atom_beyond_those_A": 3.28, "Voronoi_volume_A3": 11.3}, "nearest_atom_to_that_site_now_A": 1.98, "P_to_that_A": 2.72, "over_the_lowest_form_eV": {"r²SCAN": 0.04}}, {"form": "C", "P": {"height_A": 0.45, "neighbours_A": {"Cu": [2.26, 2.27, 2.29, 2.35, 2.37, 2.39, 2.42, 2.48]}, "next_atom_beyond_those_A": 2.75, "Voronoi_volume_A3": 10.9, "from_the_nearest_Cu_site_A": 0.07, "Bader_charge_e": -0.57}, "emptiest_Cu_site_before_it_was_emptied": {"height_A": 0.41, "neighbours_A": {"Cu": [2.31, 2.35, 2.36, 2.4, 2.44, 2.45, 2.46, 2.48, 2.61, 2.81]}, "next_atom_beyond_those_A": 3.28, "Voronoi_volume_A3": 11.3}, "nearest_atom_to_that_site_now_A": 2.0, "P_to_that_A": 4.36, "over_the_lowest_form_eV": {"r²SCAN": 0.07}}, {"form": "D", "P": {"height_A": 0.59, "neighbours_A": {"Cu": [2.36, 2.38, 2.42, 2.43, 2.44, 2.48, 2.51, 2.56, 2.61, 2.64]}, "next_atom_beyond_those_A": 3.11, "Voronoi_volume_A3": 11.8, "from_the_nearest_Cu_site_A": 0.14, "Bader_charge_e": -0.59}, "emptiest_Cu_site_before_it_was_emptied": {"height_A": 0.41, "neighbours_A": {"Cu": [2.31, 2.35, 2.36, 2.4, 2.44, 2.45, 2.46, 2.48, 2.61, 2.81]}, "next_atom_beyond_those_A": 3.28, "Voronoi_volume_A3": 11.3}, "nearest_atom_to_that_site_now_A": 1.85, "P_to_that_A": 2.51, "over_the_lowest_form_eV": {"r²SCAN": 0.4}}, {"form": "E", "P": {"height_A": 0.43, "neighbours_A": {"Cu": [2.25, 2.27, 2.3, 2.34, 2.37, 2.37, 2.48, 2.76, 2.91]}, "next_atom_beyond_those_A": 3.26, "Voronoi_volume_A3": 12.1, "from_the_nearest_Cu_site_A": 0.16, "Bader_charge_e": -0.54}, "emptiest_Cu_site_before_it_was_emptied": {"height_A": 0.52, "neighbours_A": {"Cu": [2.44, 2.45, 2.45, 2.56, 2.58, 2.58, 2.58, 2.6, 2.61, 2.64, 2.69, 2.91]}, "next_atom_beyond_those_A": 3.51, "Voronoi_volume_A3": 12.3}, "nearest_atom_to_that_site_now_A": 1.71, "P_to_that_A": 2.41, "host_atoms_well_off_their_sites": 1, "over_the_lowest_form_eV": {"r²SCAN": 0.65}}, {"form": "F", "P": {"height_A": 0.67, "neighbours_A": {"Cu": [2.33, 2.33, 2.36, 2.46, 2.47, 2.5, 2.54, 2.57, 2.58, 2.71, 2.88]}, "next_atom_beyond_those_A": 3.51, "Voronoi_volume_A3": 11.7, "from_the_nearest_Cu_site_A": 0.21, "Bader_charge_e": -0.57}, "emptiest_Cu_site_before_it_was_emptied": {"height_A": 1.05, "neighbours_A": {"Cu": [2.35, 2.44, 2.44, 2.45, 2.48, 2.53, 2.56, 2.58, 2.59, 2.79, 2.91]}, "next_atom_beyond_those_A": 3.14, "Voronoi_volume_A3": 12.2}, "nearest_atom_to_that_site_now_A": 1.71, "P_to_that_A": 3.11, "over_the_lowest_form_eV": {"r²SCAN": 0.82}}], "lowest_form_over_the_lowest_state_of_P_here_eV": {"r²SCAN": 0.3, "PBEsol": 0.32, "RPBE": 0.24}, "main_hops": [{"hop": 1, "between_forms": ["D", "E"], "atoms_that_move_A": [["P", 2.47]], "P_at_the_top": {"height_A": 0.49, "neighbours_A": {"Cu": [2.19, 2.23, 2.34, 2.35, 2.35, 2.48, 2.48, 2.65]}, "next_atom_beyond_those_A": 3.15, "Voronoi_volume_A3": 12.0, "Bader_charge_e": -0.5}, "top_over_its_two_ends_eV": {"r²SCAN": [0.44, 0.2]}, "top_over_the_lowest_form_eV": {"r²SCAN": 0.84}}, {"hop": 2, "between_forms": ["D", "F"], "atoms_that_move_A": [["Cu", 2.22], ["Cu", 1.77]], "Cu_at_the_top": {"height_A": 1.34, "neighbours_A": {"Cu": [2.32, 2.38, 2.39, 2.43, 2.55, 2.59, 2.68], "P": [2.51]}, "next_atom_beyond_those_A": 3.06, "Voronoi_volume_A3": 13.6, "Bader_charge_e": 0.09}, "top_over_its_two_ends_eV": {"r²SCAN": [0.58, 0.16]}, "top_over_the_lowest_form_eV": {"r²SCAN": 0.98}}], "lowest_route_along_[-111]": {"hops_in_a_repeat": 7, "repeat_A": {"[-111]": 2.06, "[1-45]": 3.86}, "highest_hop": 2, "migration_barrier_eV": {"r²SCAN": 0.98, "PBEsol": 1.01, "RPBE": 0.89}}, "lowest_route_along_[1-45]": {"hops_in_a_repeat": 7, "repeat_A": {"[-111]": 2.06, "[1-45]": 3.86}, "highest_hop": 2, "migration_barrier_eV": {"r²SCAN": 0.98, "PBEsol": 1.01, "RPBE": 0.89}}}, {"defect": "P as an interstitial, or on a site beside an interstitial Cu atom", "searched": {"PET-MAD": {"starts": 251, "forms": 72, "paths": 830}, "r²SCAN": {"forms": 12, "paths": 10, "further_tops_looked_at": 4}}, "forms": [{"form": "A", "P": {"height_A": 0.46, "neighbours_A": {"Cu": [2.26, 2.28, 2.3, 2.34, 2.38, 2.41, 2.43, 2.49, 2.7]}, "next_atom_beyond_those_A": 3.03, "Voronoi_volume_A3": 11.0, "from_the_nearest_Cu_site_A": 0.08, "Bader_charge_e": -0.58}, "Cu_atom_farthest_off_a_site": {"height_A": 0.65, "neighbours_A": {"Cu": [2.2, 2.29, 2.31, 2.41, 2.43, 2.46, 2.47, 2.5, 2.58, 2.69]}, "next_atom_beyond_those_A": 3.17, "Voronoi_volume_A3": 10.8, "from_the_nearest_Cu_site_A": 1.5}, "P_to_that_A": 4.74, "host_atoms_well_off_their_sites": 1, "over_the_lowest_form_eV": {"r²SCAN": 0.0}}, {"form": "B", "P": {"height_A": 0.47, "neighbours_A": {"Cu": [2.28, 2.29, 2.3, 2.35, 2.38, 2.4, 2.41, 2.46, 2.68]}, "next_atom_beyond_those_A": 3.06, "Voronoi_volume_A3": 11.0, "from_the_nearest_Cu_site_A": 0.08, "Bader_charge_e": -0.58}, "Cu_atom_farthest_off_a_site": {"height_A": 0.66, "neighbours_A": {"Cu": [2.2, 2.29, 2.3, 2.42, 2.43, 2.46, 2.49, 2.52, 2.59, 2.67]}, "next_atom_beyond_those_A": 3.09, "Voronoi_volume_A3": 10.8, "from_the_nearest_Cu_site_A": 1.51}, "P_to_that_A": 3.86, "host_atoms_well_off_their_sites": 1, "over_the_lowest_form_eV": {"r²SCAN": 0.04}}, {"form": "C", "P": {"height_A": 0.37, "neighbours_A": {"Cu": [2.2, 2.21, 2.22, 2.25, 2.26, 2.3, 2.38, 2.44, 2.46, 2.82]}, "next_atom_beyond_those_A": 3.3, "Voronoi_volume_A3": 9.5, "from_the_nearest_Cu_site_A": 1.84, "Bader_charge_e": -0.55}, "over_the_lowest_form_eV": {"r²SCAN": 0.23}}, {"form": "D", "P": {"height_A": 1.36, "neighbours_A": {"Cu": [2.27, 2.3, 2.32, 2.36, 2.37, 2.4, 2.52, 2.63, 2.64, 2.65]}, "next_atom_beyond_those_A": 3.14, "Voronoi_volume_A3": 11.4, "from_the_nearest_Cu_site_A": 0.38, "Bader_charge_e": -0.52}, "Cu_atom_farthest_off_a_site": {"height_A": 0.66, "neighbours_A": {"Cu": [2.22, 2.31, 2.33, 2.44, 2.48, 2.48, 2.53, 2.54], "P": [2.3]}, "next_atom_beyond_those_A": 2.84, "Voronoi_volume_A3": 10.9, "from_the_nearest_Cu_site_A": 1.49}, "P_to_that_A": 2.3, "host_atoms_well_off_their_sites": 1, "over_the_lowest_form_eV": {"r²SCAN": 0.51}}, {"form": "E", "P": {"height_A": 0.76, "neighbours_A": {"Cu": [2.35, 2.37, 2.4, 2.42, 2.47, 2.47, 2.48, 2.51, 2.52, 2.65, 2.94]}, "next_atom_beyond_those_A": 3.39, "Voronoi_volume_A3": 11.4, "from_the_nearest_Cu_site_A": 0.14, "Bader_charge_e": -0.56}, "Cu_atom_farthest_off_a_site": {"height_A": 0.64, "neighbours_A": {"Cu": [2.21, 2.29, 2.31, 2.4, 2.44, 2.45, 2.54, 2.55, 2.7], "P": [2.4]}, "next_atom_beyond_those_A": 3.15, "Voronoi_volume_A3": 10.8, "from_the_nearest_Cu_site_A": 1.5}, "P_to_that_A": 2.4, "host_atoms_well_off_their_sites": 2, "over_the_lowest_form_eV": {"r²SCAN": 0.52}}, {"form": "F", "P": {"height_A": 1.55, "neighbours_A": {"Cu": [2.16, 2.2, 2.31, 2.31, 2.35, 2.36, 2.41, 2.43, 2.72]}, "next_atom_beyond_those_A": 3.13, "Voronoi_volume_A3": 10.6, "from_the_nearest_Cu_site_A": 0.67, "Bader_charge_e": -0.52}, "Cu_atom_farthest_off_a_site": {"height_A": 0.14, "neighbours_A": {"P": [2.16], "Cu": [2.31, 2.33, 2.37, 2.41, 2.42, 2.44, 2.45, 2.45]}, "next_atom_beyond_those_A": 3.16, "Voronoi_volume_A3": 10.8, "from_the_nearest_Cu_site_A": 1.5}, "P_to_that_A": 2.16, "host_atoms_well_off_their_sites": 1, "over_the_lowest_form_eV": {"r²SCAN": 0.59}}], "lowest_form_over_the_lowest_state_of_P_here_eV": {"r²SCAN": 0.45, "PBEsol": 0.49, "RPBE": 0.41}, "main_hops": [{"hop": 1, "between_forms": ["one that isn't listed", "E"], "atoms_that_move_A": [["Cu", 1.99], ["Cu", 1.95]], "Cu_at_the_top": {"height_A": 0.84, "neighbours_A": {"Cu": [2.25, 2.29, 2.32], "P": [2.27]}, "next_atom_beyond_those_A": 2.6, "Voronoi_volume_A3": 12.6, "Bader_charge_e": 0.11}, "top_over_the_lowest_form_eV": {"r²SCAN": 0.91}}, {"hop": 2, "between_forms": ["one that isn't listed", "one that isn't listed"], "atoms_that_move_A": [["P", 2.38], ["Cu", 2.28], ["Cu", 1.89]], "P_at_the_top": {"height_A": 0.84, "neighbours_A": {"Cu": [2.16, 2.19, 2.21, 2.28, 2.32, 2.38, 2.4]}, "next_atom_beyond_those_A": 2.73, "Voronoi_volume_A3": 10.9, "Bader_charge_e": -0.52}, "top_over_the_lowest_form_eV": {"r²SCAN": 0.95}}, {"hop": 3, "between_forms": ["C", "B"], "atoms_that_move_A": [["Cu", 2.22], ["Cu", 2.14], ["P", 2.1]], "P_at_the_top": {"height_A": 0.4, "neighbours_A": {"Cu": [2.19, 2.22, 2.23, 2.23, 2.29, 2.31, 2.41, 2.54, 2.56, 2.6]}, "next_atom_beyond_those_A": 3.42, "Voronoi_volume_A3": 9.7, "Bader_charge_e": -0.57}, "top_over_its_two_ends_eV": {"r²SCAN": [0.73, 0.92]}, "top_over_the_lowest_form_eV": {"r²SCAN": 0.95}}, {"hop": 4, "between_forms": ["B", "one that isn't listed"], "atoms_that_move_A": [["Cu", 2.29], ["Cu", 2.04], ["Cu", 0.8]], "Cu_at_the_top": {"height_A": 0.51, "neighbours_A": {"Cu": [2.27, 2.28, 2.34, 2.39, 2.43, 2.5, 2.51, 2.56]}, "next_atom_beyond_those_A": 2.9, "Voronoi_volume_A3": 11.9, "Bader_charge_e": -0.04}, "top_over_the_lowest_form_eV": {"r²SCAN": 0.96}}, {"hop": 5, "between_forms": ["C", "E"], "atoms_that_move_A": [["Cu", 2.3], ["P", 2.1]], "P_at_the_top": {"height_A": 0.13, "neighbours_A": {"Cu": [2.17, 2.2, 2.28, 2.29, 2.31, 2.39, 2.61]}, "next_atom_beyond_those_A": 2.84, "Voronoi_volume_A3": 11.2, "Bader_charge_e": -0.48}, "top_over_its_two_ends_eV": {"r²SCAN": [0.74, 0.45]}, "top_over_the_lowest_form_eV": {"r²SCAN": 0.97}}, {"hop": 6, "between_forms": ["F", "D"], "atoms_that_move_A": [["Cu", 2.5]], "Cu_at_the_top": {"height_A": 0.34, "neighbours_A": {"P": [2.13], "Cu": [2.25, 2.29]}, "next_atom_beyond_those_A": 2.58, "Voronoi_volume_A3": 12.7, "Bader_charge_e": 0.11}, "top_over_its_two_ends_eV": {"r²SCAN": [0.4, 0.47]}, "top_over_the_lowest_form_eV": {"r²SCAN": 0.99}}], "lowest_route_along_[-111]": {"hops_in_a_repeat": 6, "repeat_A": {"[-111]": 6.19, "[1-45]": 0.0}, "highest_hop": 5, "migration_barrier_eV": {"r²SCAN": 0.97, "PBEsol": 0.97, "RPBE": 0.8}}, "lowest_route_along_[1-45]": {"hops_in_a_repeat": 8, "repeat_A": {"[-111]": 4.13, "[1-45]": 3.86}, "highest_hop": 6, "migration_barrier_eV": {"r²SCAN": 0.99, "PBEsol": 0.98, "RPBE": 0.8}}}], "result": {"in the perfect crystal": {"carried_in_r²SCAN_by": "P in place of Cu, with one Cu vacancy", "activation_energy_eV": {"r²SCAN": 1.5, "PBEsol": 1.64, "RPBE": 1.29}}, "along [-111]": {"carried_in_r²SCAN_by": "P in place of Cu, with one Cu vacancy", "activation_energy_eV": {"r²SCAN": 1.28, "PBEsol": 1.33, "RPBE": 1.14}}, "along [1-45]": {"carried_in_r²SCAN_by": "P in place of Cu, with one Cu vacancy", "activation_energy_eV": {"r²SCAN": 1.28, "PBEsol": 1.33, "RPBE": 1.14}}, "segregation_energy_eV_negative_if_bound": {"r²SCAN": -0.9, "PBEsol": -0.85, "RPBE": -0.79}, "easiest_top_over_the_lowest_state_in_the_perfect_crystal_eV": {"r²SCAN": 0.38, "PBEsol": 0.48, "RPBE": 0.35}, "easiest_direction_less_the_perfect_crystal_eV": {"r²SCAN": -0.22, "PBEsol": -0.3, "RPBE": -0.15}, "agreement": "The methods agree on the sign. In r²SCAN, PBEsol and RPBE the activation energy is lower along the boundary. They span 0.15 eV, or 50% of the largest.", "with_the_segregation_energy_counted": {"about": "That difference plus the segregation energy is the change in the activation energy of the flux of P, while it's dilute and in equilibrium with the perfect crystal. A strongly bound one soon fills its sites, and then gains less.", "easiest_direction_less_the_perfect_crystal_eV": {"r²SCAN": -1.12, "PBEsol": -1.16, "RPBE": -0.94}, "agreement": "The methods agree on the sign. In r²SCAN, PBEsol and RPBE that flux has a lower activation energy along the boundary. They span 0.22 eV, or 19% of the largest."}, "log10_rates": {"about": "The common logarithm of (kT/h) exp(−E/kT), per second, with that activation energy as E. The prefactor is assumed, and entropies and correlation are left out, so it may be off by a few powers of ten.", "at_100_C": {"easiest direction": {"r²SCAN": -4.4, "PBEsol": -5.1, "RPBE": -2.5, "spread": 2.6}, "perfect crystal": {"r²SCAN": -7.4, "PBEsol": -9.3, "RPBE": -4.5, "spread": 4.8}}, "at_400_C": {"easiest direction": {"r²SCAN": 3.6, "PBEsol": 3.2, "RPBE": 4.6, "spread": 1.4}, "perfect crystal": {"r²SCAN": 1.9, "PBEsol": 0.9, "RPBE": 3.5, "spread": 2.6}}}}, "structures": {"of": "P in place of Cu, with one Cu vacancy, at the boundary, relaxed in r²SCAN", "cell_A": [[8.2576, -3.8621, 0.0], [8.2576, 7.7243, 0.0], [0.0, 0.0, 24.3917]], "boundary_at_z_A": 12.2, "symbols": "Cu Cu Cu Cu Cu Cu Cu Cu Cu Cu Cu Cu Cu Cu Cu Cu Cu Cu Cu Cu Cu Cu Cu Cu Cu Cu Cu Cu Cu Cu Cu Cu Cu Cu Cu Cu Cu Cu Cu Cu Cu Cu Cu Cu Cu Cu Cu Cu Cu Cu Cu Cu Cu Cu Cu Cu Cu Cu Cu Cu Cu Cu Cu Cu Cu Cu Cu Cu Cu Cu Cu Cu Cu Cu Cu Cu Cu Cu Cu Cu Cu Cu Cu Cu Cu Cu Cu Cu Cu Cu Cu Cu Cu Cu Cu Cu Cu Cu Cu Cu Cu Cu Cu Cu Cu Cu Cu Cu Cu Cu Cu Cu Cu Cu Cu Cu Cu Cu Cu Cu Cu Cu Cu Cu Cu Cu Cu Cu Cu Cu Cu Cu Cu Cu Cu Cu Cu Cu Cu Cu Cu Cu Cu Cu Cu Cu Cu Cu Cu Cu Cu Cu Cu Cu Cu Cu Cu Cu Cu Cu Cu Cu Cu Cu Cu Cu Cu Cu Cu Cu Cu Cu Cu Cu Cu Cu Cu Cu Cu Cu Cu Cu Cu Cu Cu Cu Cu Cu Cu Cu Cu Cu Cu Cu Cu Cu Cu Cu P", "lowest_form_A": [[3.16, 2.96, 0.66], [1.23, 4.42, 1.05], [1.23, 1.7, 1.67], [-0.83, 3.09, 1.84], [2.9, 2.94, 22.71], [2.79, 5.34, 23.58], [-1.18, 4.05, 23.87], [0.8, 2.63, 23.99], [9.36, 2.96, 0.66], [7.43, 4.42, 1.05], [7.43, 1.7, 1.67], [5.36, 3.09, 1.84], [9.1, 2.94, 22.71], [8.98, 5.34, 23.58], [5.01, 4.05, 23.87], [6.99, 2.63, 23.99], [7.29, 6.82, 0.66], [5.36, 8.28, 1.05], [5.36, 5.57, 1.67], [3.3, 6.95, 1.84], [7.03, 6.8, 22.71], [6.92, 9.2, 23.58], [2.94, 7.92, 23.87], [4.93, 6.49, 23.99], [13.49, 6.82, 0.66], [11.56, 8.28, 1.05], [11.56, 5.57, 1.67], [9.49, 6.95, 1.84], [13.23, 6.8, 22.71], [13.11, 9.2, 23.58], [9.14, 7.92, 23.87], [11.12, 6.49, 23.99], [3.3, 4.55, 2.51], [1.25, 5.94, 3.02], [1.21, 3.45, 3.42], [-0.85, 4.78, 3.96], [-0.84, 2.33, 4.39], [3.27, 3.73, 4.9], [1.2, 5.09, 5.39], [1.2, 2.61, 5.82], [-0.88, 3.97, 6.34], [3.25, 5.38, 6.82], [1.2, 6.76, 7.31], [1.17, 4.24, 7.78], [1.16, 1.78, 8.22], [-0.9, 3.13, 8.76], [3.22, 4.55, 9.22], [1.17, 5.95, 9.62], [1.12, 3.33, 10.23], [-0.9, 4.8, 10.54], [3.18, 3.72, 11.7], [-1.16, 4.78, 12.87], [0.88, 3.34, 13.15], [0.86, 5.97, 13.78], [2.94, 4.58, 14.15], [-1.2, 3.14, 14.64], [0.85, 1.8, 15.19], [0.85, 4.27, 15.6], [2.91, 2.93, 16.16], [2.91, 5.4, 16.57], [-1.22, 3.99, 17.06], [0.85, 2.63, 17.57], [0.85, 5.11, 18.0], [2.91, 3.75, 18.51], [-1.21, 2.35, 18.99], [0.85, 0.96, 19.46], [0.84, 3.47, 19.95], [0.85, 5.96, 20.37], [2.9, 4.59, 20.9], [-1.21, 3.16, 21.44], [0.82, 1.77, 21.79], [0.84, 4.36, 22.32], [9.49, 4.54, 2.51], [7.44, 5.94, 3.01], [7.4, 3.45, 3.42], [5.35, 4.79, 3.96], [5.35, 2.33, 4.39], [9.47, 3.72, 4.92], [7.41, 5.1, 5.38], [7.39, 2.61, 5.83], [5.33, 3.98, 6.33], [9.46, 5.37, 6.83], [7.39, 6.78, 7.27], [7.39, 4.27, 7.77], [7.36, 1.77, 8.2], [5.3, 3.15, 8.73], [9.42, 4.58, 9.29], [7.38, 6.0, 9.61], [7.33, 3.4, 10.11], [5.27, 4.82, 10.52], [5.4, 2.44, 11.43], [9.36, 3.64, 11.69], [7.39, 5.11, 11.78], [5.07, 4.82, 12.87], [7.02, 3.34, 13.26], [7.03, 6.05, 13.85], [9.08, 4.61, 14.06], [4.99, 3.17, 14.69], [7.03, 1.78, 15.2], [7.05, 4.29, 15.62], [9.12, 2.93, 16.08], [9.12, 5.39, 16.56], [4.99, 4.01, 17.07], [7.04, 2.63, 17.55], [7.05, 5.12, 18.0], [9.11, 3.74, 18.48], [4.98, 2.35, 18.98], [7.03, 0.96, 19.44], [7.04, 3.47, 19.93], [7.05, 5.96, 20.38], [9.1, 4.58, 20.89], [4.99, 3.16, 21.44], [7.02, 1.77, 21.78], [7.04, 4.36, 22.32], [7.42, 8.41, 2.5], [5.37, 9.8, 3.02], [5.34, 7.31, 3.43], [3.29, 8.65, 3.97], [3.29, 6.2, 4.4], [7.4, 7.58, 4.9], [5.34, 8.96, 5.4], [5.33, 6.48, 5.84], [3.28, 7.84, 6.36], [7.38, 9.23, 6.82], [5.32, 10.62, 7.33], [5.33, 8.14, 7.84], [5.31, 5.66, 8.22], [3.27, 7.01, 8.78], [7.34, 8.44, 9.28], [5.34, 9.8, 9.8], [5.31, 7.3, 10.3], [3.27, 8.67, 10.57], [3.32, 6.27, 11.43], [7.33, 7.56, 11.71], [7.3, 10.04, 11.58], [2.98, 8.62, 12.87], [5.08, 7.33, 12.95], [5.09, 9.79, 13.54], [7.1, 8.48, 14.07], [2.95, 7.02, 14.65], [4.97, 5.68, 15.17], [5.03, 8.15, 15.49], [7.06, 6.81, 16.14], [7.04, 9.25, 16.57], [2.94, 7.87, 17.04], [4.99, 6.51, 17.54], [4.99, 8.98, 17.96], [7.04, 7.61, 18.51], [2.92, 6.22, 18.98], [4.98, 4.83, 19.44], [4.97, 7.34, 19.93], [4.98, 9.82, 20.36], [7.03, 8.45, 20.91], [2.92, 7.02, 21.43], [4.96, 5.63, 21.79], [4.97, 8.22, 22.32], [13.62, 8.4, 2.51], [11.57, 9.81, 3.01], [11.53, 7.31, 3.43], [9.47, 8.64, 3.95], [9.49, 6.19, 4.4], [13.59, 7.58, 4.92], [11.53, 8.96, 5.37], [11.53, 6.47, 5.84], [9.46, 7.85, 6.33], [13.57, 9.23, 6.82], [11.5, 10.62, 7.26], [11.51, 8.12, 7.77], [11.52, 5.64, 8.24], [9.45, 7.01, 8.72], [13.54, 8.43, 9.28], [11.49, 9.83, 9.59], [11.48, 7.23, 10.16], [9.39, 8.63, 10.54], [9.56, 6.23, 11.45], [13.48, 7.58, 11.68], [11.5, 9.01, 11.77], [9.24, 8.62, 12.87], [11.22, 7.16, 13.21], [11.19, 9.86, 13.88], [13.23, 8.45, 14.06], [9.14, 7.02, 14.69], [11.2, 5.64, 15.15], [11.18, 8.12, 15.62], [13.25, 6.77, 16.02], [13.22, 9.24, 16.56], [9.12, 7.87, 17.07], [11.18, 6.49, 17.53], [11.17, 8.97, 18.01], [13.23, 7.6, 18.47], [9.12, 6.22, 18.98], [11.18, 4.82, 19.43], [11.17, 7.33, 19.93], [11.17, 9.82, 20.38], [13.22, 8.44, 20.89], [9.12, 7.02, 21.44], [11.15, 5.63, 21.78], [11.16, 8.22, 22.32], [1.24, 5.11, 11.74]], "top_of_the_easiest_route_A": [[3.16, 2.96, 0.66], [1.23, 4.42, 1.05], [1.23, 1.7, 1.67], [-0.83, 3.09, 1.84], [2.9, 2.94, 22.71], [2.79, 5.34, 23.58], [-1.18, 4.05, 23.87], [0.8, 2.63, 23.99], [9.36, 2.96, 0.66], [7.43, 4.42, 1.05], [7.43, 1.7, 1.67], [5.36, 3.09, 1.84], [9.1, 2.94, 22.71], [8.98, 5.34, 23.58], [5.01, 4.05, 23.87], [6.99, 2.63, 23.99], [7.29, 6.82, 0.66], [5.36, 8.28, 1.05], [5.36, 5.57, 1.67], [3.3, 6.95, 1.84], [7.03, 6.8, 22.71], [6.92, 9.2, 23.58], [2.94, 7.92, 23.87], [4.93, 6.49, 23.99], [13.49, 6.82, 0.66], [11.56, 8.28, 1.05], [11.56, 5.57, 1.67], [9.49, 6.95, 1.84], [13.23, 6.8, 22.71], [13.11, 9.2, 23.58], [9.14, 7.92, 23.87], [11.12, 6.49, 23.99], [3.3, 4.54, 2.51], [1.26, 5.94, 3.01], [1.23, 3.44, 3.42], [-0.82, 4.77, 3.95], [-0.81, 2.32, 4.39], [3.3, 3.7, 4.9], [1.24, 5.08, 5.38], [1.24, 2.58, 5.83], [-0.82, 3.95, 6.32], [3.3, 5.34, 6.81], [1.24, 6.72, 7.31], [1.25, 4.23, 7.76], [1.25, 1.72, 8.22], [-0.81, 3.12, 8.74], [3.29, 4.52, 9.24], [1.26, 5.88, 9.7], [1.24, 3.31, 10.11], [-0.8, 4.76, 10.57], [-0.7, 2.38, 11.43], [1.31, 4.78, 11.98], [-1.0, 4.69, 12.91], [2.02, 2.89, 13.54], [0.83, 6.11, 13.85], [2.98, 4.94, 14.01], [-1.29, 3.16, 14.71], [0.71, 1.79, 15.2], [0.82, 4.29, 15.48], [2.82, 2.98, 16.0], [2.84, 5.43, 16.55], [-1.26, 4.03, 17.07], [0.8, 2.67, 17.52], [0.8, 5.14, 17.98], [2.86, 3.77, 18.46], [-1.25, 2.38, 18.99], [0.81, 0.99, 19.43], [0.81, 3.49, 19.92], [0.81, 5.97, 20.37], [2.87, 4.59, 20.89], [-1.22, 3.17, 21.44], [0.81, 1.78, 21.78], [0.83, 4.36, 22.32], [9.5, 4.54, 2.51], [7.46, 5.94, 3.01], [7.42, 3.44, 3.42], [5.37, 4.77, 3.95], [5.38, 2.32, 4.38], [9.5, 3.7, 4.91], [7.44, 5.08, 5.38], [7.44, 2.59, 5.83], [5.37, 3.95, 6.31], [9.51, 5.34, 6.83], [7.45, 6.75, 7.28], [7.44, 4.24, 7.75], [7.44, 1.73, 8.2], [5.39, 3.1, 8.69], [9.48, 4.5, 9.27], [7.45, 5.94, 9.61], [7.42, 3.33, 10.11], [5.4, 4.77, 10.48], [5.5, 2.35, 11.38], [9.41, 3.53, 11.7], [7.47, 5.04, 11.8], [5.12, 4.76, 12.82], [6.98, 3.25, 13.24], [6.98, 6.04, 13.84], [9.04, 4.69, 14.0], [4.85, 3.18, 14.65], [6.96, 1.79, 15.2], [6.98, 4.28, 15.58], [9.03, 2.96, 16.15], [9.03, 5.41, 16.56], [4.91, 4.02, 17.05], [6.98, 2.66, 17.56], [6.98, 5.13, 17.99], [9.04, 3.77, 18.51], [4.93, 2.38, 18.98], [7.0, 0.98, 19.45], [6.99, 3.49, 19.94], [7.01, 5.97, 20.37], [9.06, 4.6, 20.91], [4.97, 3.17, 21.44], [7.0, 1.78, 21.79], [7.02, 4.37, 22.33], [7.43, 8.4, 2.5], [5.39, 9.8, 3.01], [5.36, 7.3, 3.42], [3.31, 8.63, 3.96], [3.32, 6.18, 4.39], [7.44, 7.57, 4.9], [5.38, 8.94, 5.38], [5.37, 6.46, 5.82], [3.31, 7.82, 6.34], [7.44, 9.21, 6.82], [5.38, 10.6, 7.28], [5.38, 8.11, 7.77], [5.37, 5.62, 8.18], [3.3, 6.96, 8.74], [7.42, 8.41, 9.28], [5.38, 9.81, 9.62], [5.36, 7.22, 10.14], [3.3, 8.62, 10.53], [3.37, 6.22, 11.37], [7.36, 7.49, 11.68], [5.4, 8.96, 11.82], [2.97, 8.6, 12.84], [4.88, 7.16, 13.26], [4.89, 9.91, 13.85], [6.94, 8.5, 14.03], [2.84, 7.19, 14.78], [4.94, 5.69, 15.22], [4.93, 8.2, 15.63], [6.99, 6.84, 16.14], [6.96, 9.28, 16.59], [2.85, 7.92, 17.11], [4.92, 6.53, 17.56], [4.92, 9.02, 18.01], [6.99, 7.64, 18.5], [2.86, 6.24, 18.98], [4.93, 4.84, 19.44], [4.93, 7.35, 19.94], [4.95, 9.84, 20.38], [7.01, 8.46, 20.9], [2.9, 7.03, 21.43], [4.93, 5.64, 21.79], [4.96, 8.23, 22.32], [13.62, 8.4, 2.5], [11.58, 9.8, 3.01], [11.55, 7.3, 3.43], [9.5, 8.63, 3.96], [9.52, 6.18, 4.4], [13.62, 7.56, 4.9], [11.57, 8.93, 5.39], [11.57, 6.45, 5.84], [9.52, 7.81, 6.34], [13.63, 9.2, 6.8], [11.57, 10.58, 7.3], [11.58, 8.09, 7.81], [11.57, 5.62, 8.23], [9.53, 6.97, 8.76], [13.64, 8.4, 9.27], [11.61, 9.76, 9.68], [11.57, 7.26, 10.29], [9.49, 8.6, 10.58], [9.56, 6.16, 11.32], [13.57, 7.56, 11.72], [9.15, 8.61, 12.9], [11.11, 7.13, 13.08], [11.56, 9.17, 12.05], [13.21, 8.53, 14.0], [9.04, 7.06, 14.69], [11.08, 5.75, 15.18], [11.12, 8.27, 15.4], [13.15, 6.87, 16.13], [13.15, 9.3, 16.54], [9.07, 7.89, 17.06], [11.11, 6.55, 17.53], [11.12, 9.02, 17.94], [13.19, 7.65, 18.5], [9.06, 6.24, 18.98], [11.12, 4.86, 19.46], [11.13, 7.36, 19.92], [11.14, 9.84, 20.36], [13.2, 8.46, 20.91], [9.1, 7.04, 21.42], [11.13, 5.64, 21.79], [11.15, 8.23, 22.32], [3.38, 3.73, 11.6]]}, "run_times": ["search for forms and paths on the learned potential PET-MAD, 18 runs (107 to 201 atoms): 2 to 2,527 s each on 8 vCPUs (AMD EPYC, AMD EPYC 9755, Intel Xeon).", "search for forms and paths on the learned potential PET-MAD, 2 runs (199 to 201 atoms): 3,515 to 7,052 s each on 16 vCPUs (AMD EPYC).", "force constants on the learned potential PET-MAD, from which DFT's optimiser starts, 18 runs (199 to 201 atoms): 83 to 449 s each on 8 vCPUs (AMD EPYC 9755).", "r²SCAN relaxations of forms, paths and saddles in the DFT code, 21 runs (199 to 201 atoms): 13 to 90 s each on one H100.", "r²SCAN single point, with a search for lower electronic states, in the DFT code, 22 runs (199 to 201 atoms): 63 to 84 s each on one H100.", "PBEsol stresses of the perfect crystal, for its lattice, in the DFT code (1 atoms): 4 s on 16 vCPUs (AMD EPYC).", "PBEsol single point, with a search for lower electronic states, in the DFT code, 10 runs (199 to 201 atoms): 31 to 34 s each on one H100.", "RPBE stresses of the perfect crystal, for its lattice, in the DFT code (1 atoms): 5 s on 16 vCPUs (AMD EPYC).", "RPBE single point, with a search for lower electronic states, in the DFT code, 9 runs (199 to 201 atoms): 33 to 43 s each on one H100.", "RPBE single point, with a search for lower electronic states, in the DFT code (200 atoms): 35 s on one H200.", "r²SCAN relaxations of forms, paths and saddles in the DFT code, 8 runs (107 to 109 atoms): 58 to 1,344 s each on 8 vCPUs (AMD EPYC).", "r²SCAN single point, with a search for lower electronic states, in the DFT code, 4 runs (108 to 109 atoms): 359 to 371 s each on 16 vCPUs (AMD EPYC).", "PBEsol single point, with a search for lower electronic states, in the DFT code, 7 runs (107 to 109 atoms): 307 to 333 s each on 8 vCPUs (AMD EPYC).", "RPBE single point, with a search for lower electronic states, in the DFT code, 7 runs (107 to 109 atoms): 325 to 412 s each on 8 vCPUs (AMD EPYC).", "r²SCAN single point, with a search for lower electronic states, in the DFT code, 3 runs (107 atoms): 30 to 33 s each on one H200."]}